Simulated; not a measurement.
{"formula": "C6H9N3O5S", "space_group": "Cc", "property": "Bader charges", "method": {"name": "r²SCAN+rVV10, with Bader's analysis of the density", "program": "our DFT code", "known_error": "In our tests on over 100 crystals, our DFT code's and VASP's mean charges of an element differed by 0.01 e in the median, and by about 0.3 e at most, in perchlorates, where our DFT code's match a calculation with all the electrons."}, "notes": ["Sites are numbered by element in the order of the structure's list, and are given only where an element's atoms differ by 0.05 e or more.", "A Bader charge is not an oxidation state: in a salt it's usually smaller, and in an alloy it also counts how the atoms share the space.", "Our own script averages the atoms' charges, and gives any maximum of the density on a bond between two like atoms of a non-metal or metalloid to those atoms.", "The remaining notes are on the crystal's structure and ground state.", "In a crystal of molecules, the gap in r²SCAN+rVV10 was typically 35 to 45% narrower than by G₀W₀ in our tests."], "values": {"mean_charges_e": {"C": 0.02, "H": 0.33, "O": -0.9, "N": -0.6, "S": 3.23}, "charges_of_unlike_sites_e": {"C1": 0.01, "C2": -0.2, "C3": 0.01, "C4": 0.0, "C5": 0.27, "C6": 0.02, "H1": 0.1, "H2": 0.11, "H3": 0.51, "H4": 0.54, "H5": 0.13, "H6": 0.51, "H7": 0.5, "H8": 0.11, "H9": 0.49, "O1": -1.4, "O2": -0.62, "O3": -0.58, "O4": -0.53, "O5": -1.4, "N1": -1.2, "N2": 0.88, "N3": -1.47}, "mean_basin_volumes_Å3": {"C": 11.3, "H": 4.1, "O": 17.0, "N": 11.8, "S": 5.5}}, "structure": {"cell": {"a": 14.135, "b": 8.091, "c": 8.401, "beta": 106.39}, "sites": [["C", "4a", 0, 0.004, 0], ["C", "4a", 0.0458, 0.1385, 0.5779], ["C", "4a", 0.0526, 0.1508, 0.021], ["C", "4a", 0.1428, 0.137, 0.6771], ["C", "4a", 0.15, 0.1508, 0.1178], ["C", "4a", 0.1959, 0.0094, 0.1966], ["H", "4a", 0.0176, 0.2634, 0.9631], ["H", "4a", 0.1765, 0.2494, 0.737], ["H", "4a", 0.1809, 0.392, 0.0521], ["H", "4a", 0.2068, 0.3574, 0.2566], ["H", "4a", 0.2719, 0.0139, 0.272], ["H", "4a", 0.2785, 0.2802, 0.146], ["H", "4a", 0.4017, 0.2124, 0.7819], ["H", "4a", 0.4246, 0.4991, 0.422], ["H", "4a", 0.5009, 0.0826, 0.8109], ["O", "4a", 0.0431, 0.4527, 0.6396], ["O", "4a", 0.2089, 0.4197, 0.4435], ["O", "4a", 0.313, 0.3943, 0.6883], ["O", "4a", 0.3261, 0.2364, 0.4869], ["O", "4a", 0.3878, 0.2095, 0.0923], ["N", "4a", 0.2063, 0.3031, 0.1419], ["N", "4a", 0.2841, 0.3484, 0.5404], ["N", "4a", 0.4464, 0.1267, 0.8568], ["S", "4a", 0.4781, 0.1751, 0.0502]], "relaxed_in": "r²SCAN+rVV10", "starting_structure": "a measured one from the Crystallography Open Database"}, "ground_state": {"method": "r²SCAN+rVV10", "program": "our DFT code", "energy_above_hull_meV_per_atom": 354, "magnetic_order": "none"}, "notes_on_the_results": {"notes": ["The remaining notes are on the crystal's structure and ground state.", "Another structure of this formula, in space group P2_1/c, made of separate C₆H₉ON₃ and SO₄ groups, lies 155 meV per atom below the crystal."]}, "run_times": {"this_property": ["Our DFT code, r²SCAN+rVV10 single point with Bader charges (48 atoms, 98 k-points): 29 s on 16 vCPUs (AMD EPYC)."]}}